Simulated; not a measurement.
{"formula": "Zr6In2Al", "space_group": "P-62m", "property": "relaxed structure and formation energy", "method": {"name": "r²SCAN", "program": "dft", "known_error": "On alloys and other crystals with few anions or none in our tests, it missed measured formation enthalpies by 0.05 eV per atom and volumes by 1.5% on average. Its competing phases and elements may have used any of our builds. Put on one zero, their energies agreed within 0.13 meV per atom in nine of ten, but about one magnetic run in fifty ended in another state."}, "notes": ["A learned potential took the relaxation's first steps, and DFT finished it. No distortion of lower symmetry was looked for, except any that an order of spins or orbitals brings, so the crystal may be unstable against one.", "The hull is built from a list of measured and predicted phases of these elements, in the same method. Most of those were relaxed by a learned potential and then loosely by DFT, which in a few left the potential's cell as it was.", "In our tests the cohesive energies of 22 transition metals missed by 0.4 eV per atom on average, and a compound carries its elements' errors in proportion.", "The states at the Fermi level are averaged over about 0.1 eV.", "A label such as Zr1 counts that element's sites, in the structure's order.", "The formation energy is relative to ω-Zr (lower in r²SCAN than its usual form), tetragonal In and fcc Al.", "Our list of phases has no other structure of this formula, so none was compared."], "structure": {"cell": {"a": 8.06, "c": 3.606}, "sites": [["Zr", "3f", 0.2649, 0, 0], ["Zr", "3g", 0.6148, 0, 0.5], ["In", "2c", "1/3", "2/3", 0], ["Al", "1b", 0, 0, 0.5]], "relaxed_in": "r²SCAN", "before_relaxation": {"source": "a calculated one from the Alexandria database", "space_group": "P-62m", "cell": {"a": 8.26, "c": 3.432}, "sites": [["Zr", "3f", 0.2686, 0, 0], ["Zr", "3g", 0.6257, 0, 0.5], ["In", "2c", "1/3", "2/3", 0], ["Al", "1b", 0, 0, 0.5]]}}, "values": {"formation_energy_eV_per_atom": -0.297, "energy_above_hull_meV_per_atom": 79, "cohesive_energy_eV_per_atom": 5.02, "band_gap_eV": 0.0, "states_at_fermi_level_per_eV_per_atom": 0.95, "unenhanced_sommerfeld_coefficient_mJ_per_K2_per_mol_of_atoms": 2.24, "density_g_per_cm3": 6.58, "volume_Å3_per_atom": 22.54, "magnetic_order": "none", "dimensions_of_bonding": 3, "is_polar": false, "nearest_neighbours_Å": {"Zr–Al": 2.79, "Zr–In": 3.0}, "neighbours": {"Zr1": "2 Al at 2.79 Å, 2 In at 3.00 Å and 10 Zr at 3.29 to 3.70 Å", "Zr2": "4 In at 3.09 Å, 1 Al at 3.10 Å and 8 Zr (4 at 3.29, 2 at 3.35 and 2 at 3.61 Å)", "In": "9 Zr (3 at 3.00 and 6 at 3.09 Å) and 2 In at 3.61 Å", "Al": "9 Zr (6 at 2.79 and 3 at 3.10 Å)"}, "shortest_distances_of_other_pairs_Å": {"Al–Al": 3.61}, "lowest_mixture_of_other_formulas": [{"formula": "Zr3In", "space_group": "Pm-3m", "share_of_atoms": 0.444, "formation_energy_eV_per_atom": -0.298, "structure_is_from": "the Materials Project"}, {"formula": "Zr5In3", "space_group": "I4/mcm", "share_of_atoms": 0.296, "formation_energy_eV_per_atom": -0.375, "structure_is_by_analogy": true}, {"formula": "Zr4Al3", "space_group": "P6/mmm", "share_of_atoms": 0.259, "formation_energy_eV_per_atom": -0.512, "structure_is_from": "the Materials Project"}], "energy_above_that_mixture_meV_per_atom": 79}, "notes_on_the_results": {"notes": ["No lower state came from starting with parallel or opposed spins."]}, "run_times": {"relaxation_and_ground_state": ["The learned potential PET-MAD, first guess at the structure, which DFT may not use (9 atoms): 12 s on 4 vCPUs (AMD EPYC).", "r²SCAN single point, 13 runs (9 atoms): from 9 s (250 k-points, light settings) to 61 s (250 k-points, spin-polarised, light settings) on 4 vCPUs, summing to 5.5 min.", "r²SCAN single point, 4 runs (18 atoms, spin-polarised, light settings): from 13 s (5×5×5 k-mesh) to 34 s (180 k-points) on 16 vCPUs (AMD EPYC), summing to 84 s.", "r²SCAN relaxation (9 atoms, 275 k-points, 5 steps): 26 s on 4 vCPUs (Intel Xeon).", "r²SCAN relaxation (9 atoms, 504 k-points, 6 steps): 13 s on 16 vCPUs (AMD EPYC).", "r²SCAN single point with band energies (9 atoms, 275 k-points, bands at 108 k-points): 10 s on 16 vCPUs (Intel Xeon).", "Together these used 53 vCPU-minutes."]}}